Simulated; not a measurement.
{"formula": "Nb4AlC3", "space_group": "P6_3/mmc", "property": "relaxed structure and ground state", "method": {"name": "AM05", "program": "VASP 6.6.1", "in_general": "The crystal is relaxed with density functional theory in VASP, a plane-wave PAW code, using AM05, a GGA functional, with spin. DFT starts from a learned potential's guess (PET-MAD or PET-OMat) where that lies near the starting structure, and from the starting structure too where the guess goes far. A few collinear magnetic orders are tried wherever a moment survives, and the relaxation keeps the starting symmetry unless such an order lowers it. All this is at 0 K, for perfectly ordered crystals, without zero-point energy, spin–orbit coupling, a Hubbard U or long-range dispersion forces. VASP gives the energies, forces and stresses, and our own optimiser moves the atoms and the cell, with the stress corrected for the finite cutoff."}, "structure": {"cell": {"a": 3.114, "c": 24.145}, "sites": [["Nb", "4e", 0, 0, 0.1566], ["Nb", "4f", "1/3", "2/3", 0.0549], ["Al", "2c", "1/3", "2/3", 0.25], ["C", "2a", 0, 0, 0], ["C", "4f", "1/3", "2/3", 0.6081]], "relaxed_in": "AM05", "starting_structure": "a calculated one from the Materials Project", "before_relaxation": {"space_group": "P6_3/mmc", "cell": {"a": 3.16, "c": 24.365}, "sites": [["Nb", "4e", 0, 0, 0.1572], ["Nb", "4f", "1/3", "2/3", 0.0552], ["Al", "2c", "1/3", "2/3", 0.25], ["C", "2a", 0, 0, 0], ["C", "4f", "1/3", "2/3", 0.6087]]}}, "values": {"volume_Å3_per_atom": 12.68, "density_g_per_cm3": 7.12, "band_gap_eV": 0.0, "magnetic_order": "none"}, "notes_on_the_results": {"notes": ["Relaxed Nb₄AlC₃: space group P6_3/mmc, 16 atoms in the primitive cell, 12.68 Å³ per atom, 7.12 g/cm³", "Neighbours: Nb1 has 3 C at 2.15 Å, 3 Al at 2.88 Å and 9 Nb (3 at 3.04 and 6 at 3.11 Å). Nb2 has 6 C (3 at 2.21 and 3 at 2.23 Å) and 12 Nb (3 at 3.04, 6 at 3.11 and 3 at 3.20 Å) [NbC₆ octahedron]. Al has 6 Nb at 2.88 Å and 6 Al at 3.11 Å [anticuboctahedron]. C1 has 6 Nb at 2.23 Å. C2 has 6 Nb (3 at 2.15 and 3 at 2.21 Å).", "Elemental C couldn't be calculated in AM05, so there is no formation energy.", "Magnetism: no moments. No lower state came from starting with parallel spins.", "Band gap (AM05): none, so it is a metal. Its electrons could fill whole bands, but these overlap the next by at least 1.46 eV. The density of states at the Fermi level, averaged over about 0.1 eV, is 0.27 per eV per atom."]}, "run_times": {"this_calculation": ["VASP, AM05 single point, 4 runs (16 atoms): from 47 s (200 k-points, light settings) to 2.2 min (338 k-points) on 32 vCPUs (AMD EPYC), summing to 6.3 min.", "The learned potential PET-OMat, finite-difference Hessian to precondition DFT's relaxation (16 atoms): 11 s on 4 vCPUs (AMD EPYC).", "VASP, AM05 relaxation (16 atoms, 200 k-points, 4 steps): 5.2 min on 32 vCPUs (AMD EPYC).", "VASP, AM05 single point with band energies (16 atoms, 338 k-points, bands at 90 k-points): 7.7 min on 32 vCPUs (AMD EPYC).", "Together these used 10 vCPU-hours."]}}